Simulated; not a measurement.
{"material": "Fddd TiGe₂(010) on Im-3m Mo(111)", "family": "joints between two conductors", "design": {"substrate": "Mo", "film": "TiGe2", "fit": 1}, "method": "One abrupt interface between two stoichiometric slabs in vacuum, at 0 K, with the film strained to the substrate. Indices are on the axes of each space group's standard setting. Each crystal was relaxed beforehand in r²SCAN+rVV10 in VASP. The learned potential PET-MAD ranked its faces and endings, and with D3 chose the arrangement, and but for magnetic metals and some other magnets set the film's thinning and inner displacements and each slab's far face, which DFT holds as they are. r²SCAN+rVV10 in our DFT code (PAW, 480 eV, dipole correction) relaxed up to 6 Å on each side of the interface, and the same atoms of each slab alone, for up to three pairs of endings. The values are those of the pair with the highest work of separation less the cost of its two cuts, which is the potential's less what the bare slabs gain in DFT.", "check_against_measurements": {"summary": "The works were compared with published values for 30 pairs. The 6 pairs of solid elements, whose values rest on estimated surface energies, were 0.27 J/m² off (root mean square), but the 24 of a metal on a carbide, nitride or boride, mostly measured as liquid drops and then raised by 28% (the median by which the solid metals' calculated surface energies exceed their liquids' measured surface tensions), were 1.3 J/m² too high on average, and their differences hardly beat predicting none (1.15 against 1.26 J/m²). The work functions of 41 faces, nearly all of elements, were 0.31 eV off, and 0.11 eV too low on average. Works between other compounds, and the distance, are unchecked. About a fifth of the library was added after this comparison: most of its magnets, ordered alloys and semimetals, every crystal of over 24 atoms, and those with Pr, Nd or a noble gas.", "properties": {"work of separation": {"bar": "missed, with an error in a change of 1.18 J/m², against a bar of 0.45 and 1.44 for predicting no change", "least_change_taken_as_resolved": "1.45 J/m²"}, "contact potential": {"bar": "missed, with an error in a change of 0.41 eV, against a bar of 0.30 and 0.82 for predicting no change", "least_change_taken_as_resolved": "0.45 eV"}}}, "warnings": ["Nothing tests how far the two crystals would react in time, or whether this interface could be grown. Other faces, endings or oxygen contents can give very different values."], "caution": "Some of these results are doubtful; see the notes after them.", "substrate": {"formula": "Mo", "space_group": "Im-3m", "lattice_lengths_A": [3.149, 3.149, 3.149], "face": "(111)", "cells_in_the_ending": 1, "outer_planes_before_relaxing": "Mo, Mo at 0.9 Å, Mo at 1.8 Å, Mo at 2.7 Å", "bare_work_function_eV": 3.99}, "film": {"formula": "TiGe2", "space_group": "Fddd", "lattice_lengths_A": [5.016, 8.589, 8.74], "face": "(010)", "cells_in_the_ending": 1, "outer_planes_before_relaxing": "Ge, Ti at 0.7 Å, Ge at 1.4 Å, Ge at 2.1 Å", "on_the_relaxed_bare_face": "each element's outermost atom lies at a depth of 0.0 Å for Ge and 0.7 Å for Ti", "note": "The lattice lengths are the unstrained crystal's, and the bare levels the strained film's.", "bare_work_function_eV": 4.63}, "fit": "3 cells of TiGe₂(010) on 4 of Mo(111), with [301] along [10-1], in 68.7 Å² and 106 atoms; the film is strained by +2.5% and +1.9% in the plane and −0.6% along its normal", "values": {"work_of_separation_J_per_m2": 3.9, "shortest_distance_across_A": 2.45, "contact_potential_eV": 0.63}, "standard_errors": {}, "definitions": {"work_of_separation_J_per_m2": "The energy to part the interface into two relaxed slabs, with the film still strained.", "shortest_distance_across_A": "The shortest distance between an atom of the substrate and one of the film.", "contact_potential_eV": "The film's work function less the substrate's, on the bare faces that join."}, "search": ["the learned potential PET-MAD, with D3's dispersion, relaxed 32 placings, and has a work of separation of 4.17 J/m² for this one", "TiGe₂ ends, before relaxing and in one cell of its face, in Ge, Ti at 0.7 Å, Ge at 1.4 Å, Ge at 2.1 Å"], "other_endings": [], "bonding": "shortest distance across 2.45 Å (Ti–Mo, the film's atom first); contacts within 1.17 times their covalent radii and 0.7 Å of both atoms' shortest: Ti–Mo 16.0 per nm² at 2.45–3.24 Å, Ge–Mo 36.4 per nm² at 2.52–3.20 Å", "structure": {"cell_A": [[8.906, 0.0, 0.0], [-4.453, 7.713, 0.0], [0.0, 0.0, 38.4]], "symbols": "Mo Mo Mo Mo Mo Mo Mo Mo Mo Mo Mo Mo Mo Mo Mo Mo Mo Mo Mo Mo Mo Mo Mo Mo Mo Mo Mo Mo Mo Mo Mo Mo Mo Mo Mo Mo Mo Mo Mo Mo Mo Mo Mo Mo Mo Mo Mo Mo Mo Mo Mo Mo Ge Ti Ge Ge Ti Ge Ge Ti Ge Ge Ti Ge Ge Ti Ge Ge Ti Ge Ge Ti Ge Ge Ti Ge Ge Ti Ge Ge Ti Ge Ge Ti Ge Ge Ti Ge Ge Ti Ge Ge Ti Ge Ge Ti Ge Ge Ti Ge Ge Ti Ge Ge Ti Ge", "substrate_atoms": 52, "positions_from_the_learned_potential_A": [[-4.45, 7.71, 7.52], [2.23, 1.28, 8.24], [0.0, 2.57, 8.97], [-4.45, 7.71, 9.96], [2.23, 1.28, 10.86], [0.0, 2.57, 11.75], [0.0, 0.0, 12.7], [2.22, 1.27, 13.66], [-0.01, 2.55, 14.53], [8.87, 0.0, 15.47], [2.23, 1.27, 16.34], [-0.06, 2.58, 17.27], [8.85, 0.02, 18.13], [-2.22, 3.85, 7.52], [0.0, 5.14, 8.24], [-2.22, 6.42, 8.97], [-2.22, 3.85, 9.96], [0.0, 5.14, 10.86], [-2.23, 6.43, 11.75], [-2.23, 3.86, 12.7], [0.01, 5.15, 13.61], [-2.22, 6.45, 14.5], [-2.21, 3.88, 15.36], [0.03, 5.16, 16.26], [-2.22, 6.48, 17.2], [-2.24, 3.96, 17.99], [0.01, 7.71, 7.52], [6.68, 1.28, 8.24], [4.46, 2.57, 8.97], [0.0, 7.71, 9.96], [6.68, 1.28, 10.86], [4.45, 2.57, 11.75], [4.45, 0.0, 12.7], [6.68, 1.27, 13.65], [4.46, 2.54, 14.48], [0.02, 7.71, 15.47], [6.67, 1.28, 16.39], [4.52, 2.58, 17.15], [4.45, 0.03, 18.22], [2.23, 3.85, 7.52], [4.46, 5.14, 8.24], [2.23, 6.42, 8.97], [2.23, 3.85, 9.96], [4.46, 5.14, 10.86], [2.23, 6.43, 11.75], [2.23, 3.86, 12.7], [4.45, 5.15, 13.58], [2.21, 6.45, 14.52], [2.21, 3.85, 15.38], [4.42, 5.15, 16.15], [2.19, 6.43, 17.4], [2.24, 3.76, 17.91], [6.7, 1.57, 30.88], [0.02, 5.44, 30.19], [0.01, 2.87, 29.74], [-2.21, 4.16, 29.14], [6.69, 1.59, 28.17], [0.01, 5.45, 27.49], [0.01, 2.88, 26.89], [-2.21, 4.16, 26.18], [6.7, 1.59, 25.44], [0.02, 5.45, 24.7], [0.03, 2.87, 24.05], [-2.22, 4.14, 23.38], [6.69, 1.52, 22.46], [-0.04, 5.41, 21.8], [4.41, 0.27, 21.0], [-2.25, 4.04, 20.57], [6.64, 1.62, 19.37], [0.02, 5.1, 18.94], [2.24, 4.14, 30.88], [0.02, 0.3, 30.19], [4.47, 5.44, 29.74], [2.24, 6.74, 29.14], [2.24, 4.17, 28.17], [0.01, 0.31, 27.49], [4.47, 5.45, 26.89], [2.24, 6.73, 26.18], [2.24, 4.16, 25.44], [0.02, 0.3, 24.7], [4.45, 5.46, 24.03], [2.26, 6.77, 23.34], [2.23, 4.17, 22.83], [-0.01, 0.3, 21.75], [-0.03, 2.87, 21.36], [2.32, 6.89, 20.16], [2.21, 4.24, 20.29], [4.44, 5.18, 18.69], [-2.21, 6.71, 30.88], [4.48, 2.87, 30.19], [4.47, 0.3, 29.74], [2.24, 1.59, 29.14], [-2.21, 6.74, 28.17], [4.47, 2.88, 27.49], [4.47, 0.31, 26.89], [2.24, 1.59, 26.18], [-2.21, 6.73, 25.44], [4.47, 2.88, 24.7], [4.46, 0.3, 23.89], [2.22, 1.57, 23.28], [-2.2, 6.76, 22.54], [4.53, 2.89, 22.04], [4.5, 5.43, 21.27], [1.26, 1.67, 19.53], [-2.26, 6.61, 19.82], [3.91, 2.36, 19.61]], "relaxed_positions_A": [[-4.45, 7.71, 7.52], [2.23, 1.28, 8.24], [0.0, 2.57, 8.97], [-4.45, 7.71, 9.96], [2.23, 1.28, 10.86], [0.0, 2.57, 11.75], [0.0, 0.0, 12.7], [2.23, 1.27, 13.63], [0.01, 2.55, 14.53], [8.89, -0.0, 15.45], [2.26, 1.24, 16.29], [-0.03, 2.55, 17.27], [8.89, -0.02, 18.13], [-2.22, 3.85, 7.52], [0.0, 5.14, 8.24], [-2.22, 6.42, 8.97], [-2.22, 3.85, 9.96], [0.0, 5.14, 10.86], [-2.23, 6.43, 11.75], [-2.23, 3.86, 12.7], [0.01, 5.15, 13.59], [-2.21, 6.43, 14.5], [-2.21, 3.85, 15.36], [0.04, 5.14, 16.24], [-2.19, 6.46, 17.21], [-2.18, 3.92, 17.99], [0.01, 7.71, 7.52], [6.68, 1.28, 8.24], [4.46, 2.57, 8.97], [0.0, 7.71, 9.96], [6.68, 1.28, 10.86], [4.45, 2.57, 11.75], [4.45, 0.0, 12.7], [6.69, 1.28, 13.63], [4.47, 2.55, 14.48], [0.04, 7.7, 15.45], [6.7, 1.26, 16.35], [4.54, 2.54, 17.18], [4.48, 0.01, 18.22], [2.23, 3.85, 7.52], [4.46, 5.14, 8.24], [2.23, 6.42, 8.97], [2.23, 3.85, 9.96], [4.46, 5.14, 10.86], [2.23, 6.43, 11.75], [2.23, 3.86, 12.7], [4.47, 5.14, 13.57], [2.24, 6.43, 14.52], [2.23, 3.86, 15.34], [4.47, 5.13, 16.16], [2.21, 6.41, 17.4], [2.27, 3.74, 17.87], [6.72, 1.56, 30.98], [0.04, 5.44, 30.3], [0.03, 2.87, 29.84], [-2.19, 4.16, 29.24], [6.71, 1.59, 28.28], [0.03, 5.45, 27.6], [0.03, 2.88, 27.0], [-2.2, 4.16, 26.29], [6.71, 1.59, 25.55], [0.03, 5.44, 24.8], [0.04, 2.86, 24.09], [-2.19, 4.15, 23.44], [6.72, 1.54, 22.52], [0.0, 5.41, 21.86], [4.54, 0.23, 21.05], [-2.2, 4.01, 20.6], [6.69, 1.61, 19.41], [0.04, 5.08, 18.92], [2.26, 4.13, 30.98], [0.04, 0.3, 30.3], [4.48, 5.44, 29.84], [2.26, 6.73, 29.24], [2.26, 4.16, 28.28], [0.03, 0.31, 27.6], [4.49, 5.45, 27.0], [2.26, 6.73, 26.29], [2.26, 4.16, 25.55], [0.03, 0.3, 24.8], [4.49, 5.45, 24.07], [2.29, 6.75, 23.39], [2.24, 4.14, 22.84], [0.02, 0.28, 21.88], [0.05, 2.88, 21.38], [2.4, 6.87, 20.18], [2.25, 4.22, 20.28], [4.46, 5.12, 18.71], [-2.19, 6.71, 30.98], [4.5, 2.87, 30.3], [4.48, 0.3, 29.84], [2.26, 1.59, 29.24], [-2.2, 6.73, 28.28], [4.49, 2.88, 27.6], [4.49, 0.3, 27.0], [2.26, 1.59, 26.29], [-2.19, 6.73, 25.55], [4.49, 2.87, 24.8], [4.49, 0.32, 23.94], [2.24, 1.56, 23.36], [-2.18, 6.76, 22.61], [4.53, 2.88, 22.09], [4.52, 5.41, 21.29], [1.26, 1.64, 19.54], [-2.24, 6.58, 19.86], [3.86, 2.22, 19.66]], "largest_force_eV_per_A": 0.053}, "notes_on_the_results": {"warnings": ["The joined cell has rearranged, moving an atom of Ge in TiGe₂ by 2.9 Å, and another search could end elsewhere."]}, "run_times": ["structure search with the learned potential PET-MAD and D3 (106 atoms): 198 s on 16 vCPUs (AMD EPYC).", "r²SCAN+rVV10 relaxation of a slab in our DFT code, 3 runs (52 to 106 atoms): 85 to 295 s each on 16 vCPUs (Intel Xeon).", "r²SCAN+rVV10 single point of a slab in our DFT code, 3 runs (52 to 106 atoms): 56 to 272 s each on 16 vCPUs (Intel Xeon)."]}